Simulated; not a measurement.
{"formula": "BaCaPt10", "space_group": "Pmmm", "property": "orbital make-up of the electronic states", "method": {"name": "r²SCAN, with Löwdin's projections of the states", "program": "our DFT code", "known_error": "In our tests on 61 crystals, our DFT code and VASP agreed within 0.05 eV on a centre and 1 point on a share nine times in ten, but another choice of orbitals often changes a share by 10 to 60% of itself, and typically moves a centre by 0.1 eV, or by 0.3 for an early metal's d and 0.7 for a metal's p."}, "notes": ["Our DFT code projects the states on free atoms' orbitals, made orthogonal by Löwdin's method, and our own script averages over energy, so counts and shares are approximate.", "A shell's centre is the mean energy of the middle 80% of its filled states, over all its element's atoms, and its marks are the means around their 10% and 90% points. Its count includes its share of the bonds, so a formally empty shell has one too.", "Energies are from the Fermi level, and states are counted down to −12 eV, or −17 for Ba 5p. A shell may have gaps between its marks, so its centre is a mean and needn't be a level. Weight in a distant band can pull a mark far out, and the centre too.", "Densities of states are of both spins, and are converged to about 5%, except beside narrow peaks and in dips. Those at the Fermi level are averaged over about 0.1 eV, so beside a steep edge they take in its tail.", "The rest of the states lies in shells that aren't named, such as most elements' outer s, or in no orbital, as between the atoms. Most metals' empty p shells aren't projected on, so their neighbours' counts and shares take in part of that weight.", "The empty d shells of Ba and Ca are projected on for the shares, and not for the counts.", "The d shells of Ba and Ca are wide enough to take in part of the neighbours' states, so their weight at the Fermi level can be too high.", "These states are calculated without spin–orbit coupling, which would split Ba 5p and Pt 5d."], "structure": {"cell": {"a": 4.357, "b": 5.458, "c": 9.469}, "sites": [["Ba", "1a", 0, 0, 0], ["Ca", "1g", 0, 0.5, 0.5], ["Pt", "1d", 0.5, 0, 0.5], ["Pt", "1f", 0.5, 0.5, 0], ["Pt", "2q", 0, 0, 0.3404], ["Pt", "2r", 0, 0.5, 0.176], ["Pt", "4v", 0.5, 0.2521, 0.2558]], "relaxed_in": "r²SCAN", "starting_structure": "a calculated one from the Alexandria database"}, "values": {"filled_shells": {"Ba 5p": {"electrons_per_atom": 6.0, "centre_eV": -12.53, "lower_mark_eV": -12.6, "upper_mark_eV": -10.6}, "Pt 5d": {"electrons_per_atom": 9.0, "centre_eV": -3.12, "lower_mark_eV": -5.6, "upper_mark_eV": -0.9}}, "states_at_the_fermi_level_per_eV_per_atom": 0.54, "mean_states_per_eV_per_atom_in_ranges_from_the_fermi_level": {"−1.5 to 0 eV": 1.2, "−0.3 to 0 eV": 0.57, "0 to 0.3 eV": 0.65, "0 to 1.5 eV": 0.44}, "shares_at_the_fermi_level_percent": {"Pt 5d": 83, "Ba 5d": 2, "Ca 3d": 1, "the rest": 14}, "states_at_the_fermi_level_per_eV_per_atom_of_its_element": {"Ba 5d": 0.11, "Ca 3d": 0.075, "Pt 5d": 0.54}}, "ground_state": {"method": "r²SCAN", "program": "our DFT code", "energy_above_hull_meV_per_atom": 5, "magnetic_order": "none"}, "notes_on_the_results": {"notes": ["Within 1.5 eV of the Fermi level the density of states, per eV and atom and averaged over about 0.1 eV, is highest (1.97) at the lower end of that range. Within 1.5 eV of the Fermi level it is lowest (0.21) at +1.35 eV."]}, "run_times": {"this_property": ["Our DFT code, r²SCAN single point with density of states, 2 runs (12 atoms, 224 k-points, 1,260-point k-mesh for the density of states): 34 to 36 s each on 16 vCPUs (AMD EPYC).", "Of these, the runs added for the analysis of the shells (methods run: r²SCAN) used 9.1 vCPU-minutes.", "Of these, the runs added for the analysis of the Fermi level (methods run: r²SCAN) used 9.6 vCPU-minutes.", "A calculation may also rest on runs that weren't added for it."]}}